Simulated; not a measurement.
{"formula": "Dy3AgGeS7", "space_group": "P6_3", "property": "point defect", "of": {"defect": "interstitial H"}, "method": {"name": "r²SCAN supercell at one k-point, searched from several starting structures in PBEsol, corrected for its size, and set against HSE06's band edges", "program": "VASP 6.6.1, with our DFT code for the band edges and the permittivity, and pydefect 0.10.1 for the correction", "known_error": "Hydrogen's levels were 0.07 eV from measured ones on average in eight semiconductors; formation energies were 0.5 eV off for Schottky and Frenkel pairs, nearly all in halides, and a like calculation of neutral oxygen vacancies was 0.8 eV off."}, "notes": ["Charges from +1 to −1 were calculated, in a supercell of 48 atoms whose images lie 10.0 Å apart. There, at one mean-value k-point, away from Γ, VASP relaxed eleven defect structures with PBEsol, and then, with r²SCAN, the best at each charge that the defect held. A relaxation stops, often at its first step in the second functional, once it is predicted to gain under 4 meV more in the first or 8 meV in the second, and that gain is counted. One that runs out of steps may have up to 50 meV left. The size correction (after Kumagai and Oba) uses a static permittivity of 15.8 to 16.3 by axis.", "Aligned by the mean electrostatic potential, HSE06's valence-band top lies 0.40 eV below r²SCAN's, and its conduction-band bottom 0.20 eV above r²SCAN's, whose gap is 2.33 eV with the supercell's settings. The 4f electrons of Dy are held in the core, so any band edge, level or trapping that they would bring is left out. Unless it is said below, a deep level stays put while those edges move, so its depth changes by that edge's shift.", "H₂ is taken as no richer than at 1000 K and 1 bar, and all else is at 0 K. Steam and hydrogen's other gaseous compounds are counted only as solids at 0 K, so in a crystal that hydrogen reduces easily the true formation energy is higher.", "Only its likeliest places were calculated, so a lower one may have been missed. Only the nearest neighbours are listed, so longer bonds may be left out. HSE06 often makes so wide a gap too narrow, by a few tenths of an eV or, in the widest, by over 2 eV, so levels may lie further from one edge or both than is given, and one just inside the true gap may be missed. The edges' error also passes into the formation energies of charged states, and of those with a shallow or localised carrier.", "The remaining notes are on the crystal's structure and ground state.", "Dy is calculated as trivalent, with its 4f electrons held in the core, so their moment and levels are left out. Its PAW file is pslibrary's, regenerated with an added f projector that was set by agreement with VASP.", "r²SCAN puts Cu's and Ag's filled d levels too high, so such a compound's gap is typically 0.6 to 1.1 eV too narrow, and can close."], "caution": "Some of these results are doubtful; see the notes after them.", "structure": {"cell": {"a": 9.981, "c": 5.774}, "sites": [["Ag", "2a", 0, 0, 0], ["Dy", "6c", 0.1332, 0.361, 0.3978], ["Ge", "2b", "1/3", "2/3", 0.813], ["S", "2b", "1/3", "2/3", 0.1919], ["S", "6c", 0.107, 0.275, 0.9366], ["S", "6c", 0.1016, 0.5807, 0.6514]], "relaxed_in": "r²SCAN", "starting_structure": "a guess, made by putting other elements into another crystal's structure, and relaxing or resizing it with learned potentials"}, "values": {"host_band_gap_eV": 2.92, "stable_charges": [1, -1], "transition_levels": [{"charges": "+1/-1", "above_valence_band_eV": 1.57, "below_conduction_band_eV": 1.36}], "formation_energy_with_fermi_level_at_valence_band_top_eV": {"+1": 0.28, "-1": 3.42}, "formation_energy_with_fermi_level_in_mid_gap_eV": 1.75, "growth_for_these_energies": {"favours_the_defect": "most", "chemical_potentials_from_elements_at_0_K_eV": {"H": -0.71}, "in_equilibrium_with": ["H₂ gas at 1000 K and 1 bar"]}}, "ground_state": {"method": "r²SCAN", "program": "our DFT code", "energy_above_hull_meV_per_atom": 10, "magnetic_order_without_4f_moments": "none"}, "notes_on_the_results": {"notes": ["The level (+1/−1) takes more than one electron at once (negative U), and there the charge 0 lies 0.71 eV higher with its electron self-trapped (and its self-interaction taken out).", "At a charge of +1, it has 1 S at 1.37 Å. At a charge of −1, it has 2 Dy at 2.00 to 2.05 Å.", "These further numbers aren't settled. The distortion that traps the electron costs 0.60 eV, so that its light would peak at 1.68 eV.", "With the Fermi level at the valence-band top, the formation energy is 2.56 eV at a charge of 0. By these runs that charge is never stable."]}, "run_times": {"this_property": ["Our DFT code, r²SCAN single point (24 atoms, 36 k-points): 14 s on 4 vCPUs (AMD EPYC).", "Our DFT code, HSE06 single point with band energies (24 atoms, 36 k-points, bands at 4 k-points): 11 min on 16 vCPUs (Intel Xeon).", "Our DFT code, r²SCAN single point with band energies (24 atoms, 45 k-points, bands at 4 k-points): 22 s on 4 vCPUs (AMD EPYC).", "Our DFT code, r²SCAN DFPT Γ-point phonons, permittivity and Born charges with their ground state (24 atoms, 45 k-points, 288-point k-mesh for the field's response in a reduced basis): 26 min on 16 vCPUs (Intel Xeon).", "pydefect, finite-size charge corrections, 15 runs: 2 to 3 s each on 4 vCPUs (AMD EPYC), summing to 32 s.", "Its runs, timed or not, include those on the perfect crystal, and any on an element, but not those behind its hull of competing phases."]}}